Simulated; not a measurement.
{"formula": "HfMnAl", "space_group": "Imma", "property": "altermagnetism and spin splitting", "method": {"name": "r²SCAN", "program": "dft", "known_error": "Its classing of a given order agreed with a second analysis for all 137 antiferromagnets in our tests, so it is as sure as the calculated order and structure."}, "notes": ["The values leave out spin–orbit coupling.", "The remaining notes are on the crystal's structure and ground state.", "r²SCAN can give a metal moments that are too large, or that the real one lacks, and can choose the wrong order.", "r²SCAN's large moments on Mn made several metals' volumes over 5% too large in our tests."], "caution": "The crystal's structure or ground state is in some doubt; see the notes after the results.", "values": {"is_altermagnet": false, "largest_spin_moment_within_a_sphere_μB": 3.25, "best_other_order_less_best_altermagnet_meV_per_magnetic_atom": -29}, "structure": {"cell": {"a": 5.163, "b": 5.265, "c": 7.364}, "sites": [["Hf", "4e", 0, 0.25, 0.6207], ["Mn", "4c", 0.25, 0.25, 0.25], ["Al", "4a", 0, 0, 0]], "relaxed_in": "r²SCAN", "starting_structure": "a calculated one from the Alexandria database"}, "ground_state": {"method": "r²SCAN", "program": "dft", "energy_above_hull_meV_per_atom": 1, "magnetic_order": "antiferromagnetic"}, "notes_on_the_results": {"notes": ["In the calculated order, spins are opposed in all of the Mn–Mn pairs at 2.58 Å. The real crystal's pattern can be another.", "It isn't an altermagnet, since a translation takes one spin's atoms to the other's, which makes the two spins' bands the same at every k-point. Of the orders that were searched, the best altermagnet lies 29 meV per Mn higher. That compares the best order of each sort on the structure and k-points of the search's rougher runs, and so leaves out what each gains by relaxing.", "The remaining notes are on the crystal's structure and ground state.", "In its magnetic order, a distortion strains the crystal by up to 0.5% and shifts atoms by up to 0.02 Å, which is averaged out in the structure that is given."]}}